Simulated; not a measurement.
{"formula": "CaIn5O8", "space_group": "F-43m", "property": "electron–phonon coupling and superconductivity", "method": {"name": "Harmonic phonons and their coupling to the electrons by linear response in r²SCAN, without spin–orbit coupling, and then the isotropic Eliashberg equations, with an assumed μ* of 0.13, the conventional value (arXiv:cond-mat/9604124), which we take at the phonons' root mean square energy", "program": "dft", "known_error": "In our tests on 39 superconductors it gave 0.3 to 5.5 times the measured transition temperature, and typically 1.3 times, on 20 its λ was typically 1.5 times the value inferred from experiment, and a few metals that hardly superconduct, or don't, got transitions of up to 12 K."}, "notes": ["The mesh of phonons stands for a supercell 13 Å wide. The electrons' smearing of 0.4 eV, with which the phonons were calculated, can hide a weak charge-density wave. For the sums over the Fermi surface, the phonons and their coupling were interpolated onto a much denser mesh.", "Our own script gets the gap at 0 K, which is Δ and not 2Δ, from the isotropic transition by Mitrović's fit, the coherence length from that gap, and the penetration depth from λ and the plasma energy, as means over directions for a crystal without defects."], "values": {"electron_phonon_coupling_lambda": 0.97, "lambda_by_the_element_that_moves": {"Ca": 0.1, "In": 0.53, "O": 0.33}, "three_lowest_branches_share_of_lambda_percent": 8, "most_strongly_coupled_share_of_the_zone_that_gives_half_of_lambda_percent": 29, "superconducting_temperature_K": 13, "superconducting_temperature_at_other_mu_star_K": {"0.10": 16, "0.16": 11}, "superconducting_temperature_anisotropic_K": 14, "superconducting_temperature_by_mcmillans_formula_K": 14, "superconducting_temperature_by_allen_and_dynes_formula_K": 14, "superconducting_gap_meV": 2.2, "gap_spread_percent": 23, "london_penetration_depth_nm": 100, "coherence_length_nm": 31, "sommerfeld_coefficient_with_phonon_enhancement_mJ_per_K2_per_mol_of_formula_units": 6.2, "states_of_both_spins_at_fermi_level_per_eV_per_atom": 0.09, "plasma_energy_eV": 2.7, "root_mean_square_fermi_speed_1e6_m_per_s": 0.64, "coupling_weighted_logarithmic_mean_phonon_energy_meV": 21, "coupling_weighted_root_mean_square_phonon_energy_meV": 25, "lambda_times_mean_square_phonon_energy_meV2": 600, "phonon_energy_below_which_half_of_lambda_lies_meV": 24, "highest_phonon_energy_meV": 73}, "structure": {"cell": {"a": 9.276}, "sites": [["Ca", "4a", 0, 0, 0], ["In", "4c", 0.25, 0.25, 0.25], ["In", "16e", 0.6262, 0.6262, 0.6262], ["O", "16e", 0.386, 0.386, 0.386], ["O", "16e", 0.8608, 0.8608, 0.8608]], "relaxed_in": "r²SCAN", "starting_structure": "a calculated one from the Alexandria database"}, "ground_state": {"method": "r²SCAN", "program": "dft", "energy_above_hull_meV_per_atom": 56, "magnetic_order": "none"}, "notes_on_the_results": {"notes": ["The anisotropic transition temperature is from equations that let the gap vary over the Fermi surface, and follow the density of states away from the Fermi level. At a quarter of that temperature, the middle 90% of the states at the Fermi level have gaps of 1.95 to 2.47 meV, a spread of 23% of their mean.", "With an eighth of the points on the mesh for the Fermi surface, λ comes out within 1%, and the transition within 0.1 K. The full mesh's density of states is within 3% of the converged one. The phonons' own mesh wasn't refined.", "The remaining notes are on the crystal's structure and ground state.", "The ground state's Fermi level lies about 2.3 eV above a gap of about 1.2 eV, with 1 electron between them for every 14 atoms, and about 0.7 eV below a gap of about 0.4 eV, with 1 hole between them for every 14 atoms."]}, "run_times": {"this_property": ["r²SCAN single point, 2 runs (14 atoms): 11 s (4×4×4 k-mesh) and 22 s (432 k-points) on 4 vCPUs (Intel Xeon).", "r²SCAN relaxation (14 atoms, 6×6×6 k-mesh, 3 steps): 24 s on 4 vCPUs (Intel Xeon).", "r²SCAN DFPT electron–phonon coupling with its ground state, Boltzmann resistivity and Eliashberg equations (14 atoms, 6×6×6 k-mesh, 2×2×2 q-mesh, 14×14×14 fine k- and q-mesh): 5.4 min on 60 vCPUs (AMD EPYC).", "Together these used 5.5 vCPU-hours."]}}